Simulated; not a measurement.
{"formula": "Eu8(CN)(CN2)3I9", "space_group": "P3m1", "property": "band gap", "method": {"name": "HSE06, without phonons or spin–orbit coupling, but for the values that name the coupling", "program": "our DFT code", "known_error": "In our tests on three rock-salt chalcogenides of divalent europium, HSE06's gap was 1 to 1.5 eV narrower than the measured one, and we have no test on its other compounds."}, "notes": ["With divalent europium this gap depends on the code: VASP's is usually about 0.3 eV narrower than our DFT code's.", "That is with the moments along c, and is only an estimate, since a magnet's band edges may be other states in the two methods.", "The remaining notes are on the crystal's structure and ground state.", "r²SCAN can make the volume of a compound of divalent Eu 5% too small.", "r²SCAN puts europium's filled 4f states too high, so the real gap may be much wider than r²SCAN's.", "r²SCAN+rVV10 can choose the wrong magnetic order, or give one to a crystal that really has none."], "caution": "The crystal's structure or ground state is in some doubt; see the notes after the results.", "structure": {"cell": {"a": 10.502, "c": 7.726}, "sites": [["Eu", "1a", 0, 0, 0], ["Eu", "1b", "1/3", "2/3", 0.3137], ["Eu", "3d", 0.4678, 0.5322, 0.9165], ["Eu", "3d", 0.8693, 0.1307, 0.3998], ["C", "1a", 0, 0, 0.672], ["C", "3d", 0.1677, 0.8323, 0.1464], ["N", "1a", 0, 0, 0.5192], ["N", "3d", 0.1057, 0.8943, 0.2104], ["N", "3d", 0.2299, 0.7701, 0.0843], ["I", "3d", 0.2027, 0.7973, 0.6171], ["I", "3d", 0.5366, 0.4634, 0.3112], ["I", "3d", 0.8161, 0.1839, 0.8553]], "relaxed_in": "r²SCAN+rVV10", "starting_structure": "a calculated one from the Materials Project"}, "values": {"band_gap_eV": 2.6, "gap_type": "direct", "valence_top_at": "A", "conduction_bottom_at": "A", "least_direct_gap_eV": 2.6, "band_gap_with_spin_orbit_eV": 2.31}, "ground_state": {"method": "r²SCAN+rVV10", "program": "our DFT code", "energy_above_hull_meV_per_atom": 4, "band_gap_eV": 0.72, "band_gap_with_spin_orbit_eV": 0.43, "magnetic_order": "ferromagnetic"}, "notes_on_the_results": {"notes": ["Both edges belong to the majority spin.", "The valence bands are as high at H, to within 0.01 eV.", "The gap with spin–orbit coupling is HSE06's, less the 0.29 eV that the coupling takes from the gap in r²SCAN+rVV10 on this structure.", "The remaining notes are on the crystal's structure and ground state.", "The ground state's band edges weren't searched for again with spin–orbit coupling, so its gap with that may be too wide."]}, "run_times": {"this_property": ["Our DFT code, HSE06 single point with band energies (28 atoms, 12 k-points, bands at 5 k-points, spin-polarised): 3.1 min on 32 vCPUs (AMD EPYC)."]}}